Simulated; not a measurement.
{"formula": "CdTe", "space_group": "F-43m", "property": "relaxed structure and ground state", "method": {"name": "r²SCAN0", "program": "dft", "in_general": "The crystal is relaxed with density functional theory in a plane-wave PAW code, using r²SCAN0, a hybrid of r²SCAN with a quarter of exact exchange, with spin. DFT starts from a learned potential's guess (PET-MAD or PET-OMat) where that lies near the starting structure, and from the starting structure too where the guess goes far. A few collinear magnetic orders are tried wherever a moment survives, and the relaxation keeps the starting symmetry unless such an order lowers it. All this is at 0 K, for perfectly ordered crystals, without zero-point energy, spin–orbit coupling, a Hubbard U or long-range dispersion forces. Here r²SCAN relaxes each crystal first and searches its magnetic orders. r²SCAN0 then relaxes it again on a coarser k-mesh, and its energy is corrected to the usual mesh by the change that r²SCAN shows between the two. In HSE06, where we tested it, that leaves an error of about 2 meV per atom in an insulator, and up to 20 in a metal. Where both functionals give a crystal no moments and a gap of over 0.15 eV, and r²SCAN shows that the coarser mesh displaces its structure, that is corrected in the same way.", "caveats": ["r²SCAN0 is meant for wide gaps. In our tests, those that it put under 5 eV were 0.8 eV too wide on average.", "Spin–orbit coupling, which is left out, may narrow this gap. In our tests on 257 tellurides, pooled over methods from PBE and r²SCAN to hybrids and G₀W₀, it took 0.2 eV off the gap in the median, and up to 0.6."]}, "structure": {"cell": {"a": 6.538}, "sites": [["Cd", "4a", 0, 0, 0], ["Te", "4c", 0.25, 0.25, 0.25]], "relaxed_in": "r²SCAN0", "starting_structure": "a measured one from the Crystallography Open Database", "before_relaxation": {"space_group": "F-43m", "cell": {"a": 6.48}, "sites": [["Cd", "4a", 0, 0, 0], ["Te", "4c", 0.25, 0.25, 0.25]]}}, "values": {"volume_Å3_per_atom": 34.94, "density_g_per_cm3": 5.7, "formation_energy_eV_per_atom": -0.682, "band_gap_eV": 2.44, "least_direct_gap_eV": 2.44, "magnetic_order": "none"}, "measured": ["Measured at an unlisted temperature: a = 6.480 Å (Wyckoff, Crystal Structures, volume 1, 1963; COD 9008840). The relaxed volume is 2.7% larger."], "notes_on_the_results": {"notes": ["Relaxed CdTe: space group F-43m, 2 atoms in the primitive cell, 34.94 Å³ per atom, 5.70 g/cm³", "Neighbours: Cd has 4 Te at 2.83 Å [CdTe₄ tetrahedron]. Te has 4 Cd at 2.83 Å.", "Formation energy: −0.682 eV per atom, from hcp Cd (space group P6_3/mmc) and trigonal Te (space group P3_121).", "Magnetism: no moments.", "r²SCAN had relaxed the crystal to 35.25 Å³ per atom.", "Band gap (r²SCAN0): 2.44 eV, direct, at Γ. Spin–orbit coupling, which is left out, may narrow this gap. In our tests on 257 tellurides, pooled over methods from PBE and r²SCAN to hybrids and G₀W₀, it took 0.2 eV off the gap in the median, and up to 0.6. On this structure r²SCAN's gap is 1.19 eV, and direct. r²SCAN0 is meant for wide gaps. In our tests, those that it put under 5 eV were 0.8 eV too wide on average."]}, "run_times": {"this_calculation": ["r²SCAN single point, 3 runs (2 atoms): from 1 s (4×4×4 k-mesh) to 12 s (5×5×5 k-mesh, spin-polarised) on 4 vCPUs (Intel Xeon), summing to 15 s.", "r²SCAN relaxation, 2 runs (2 atoms, 4 steps): 7 s (5×5×5 k-mesh) and 8 s (8×8×8 k-mesh) on 4 vCPUs (Intel Xeon).", "r²SCAN0 relaxation (2 atoms, 4×4×4 k-mesh, 4 steps): 55 s on 16 vCPUs (Intel Xeon).", "r²SCAN single point with band energies, 2 runs (2 atoms, 5×5×5 k-mesh): 2 s (bands at 2 k-points) and 3 s (bands at 47 k-points) on 4 vCPUs (Intel Xeon).", "r²SCAN0 single point (2 atoms, 6×6×6 k-mesh): 5 s on 16 vCPUs (Intel Xeon).", "Together these used 18 vCPU-minutes."]}}